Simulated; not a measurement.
{"material": "Bi(0001) on O-ended PdCoO₂(0001) (delafossite structure)", "family": "metal films on ceramics with which they would react", "design": {"metal": "Bi(0001)", "substrate": "PdCoO2(0001):O"}, "interface": "Bi(0001) on O-ended PdCoO₂(0001) (delafossite structure)", "metal_structure": "α-arsenic", "model": "A clean film on a clean face, at 0 K. It is strained to a common cell with at least six of its atoms to a layer, and never to a smaller one or a multiple of that, even where the two lattices match, so it usually meets the face at many different sites. The work of adhesion is the work to part them, or twice the metal's surface energy if that is less. The contact angle follows from it by the Young–Dupré equation.", "method": "r²SCAN+rVV10 with PAW at 450 eV, in the DFT code. The learned potential PET-MAD searched for the face's reconstruction and the film's placing, and DFT relaxed the lowest that it found, with the ceramic's lower half held and the film's outer layers rigid. There is no dipole correction. Each material's crystal and surface energy, and an insulator's band edges, were calculated once beforehand, and aren't among this design's timed runs.", "check_against_measurements": {"summary": "This method failed its check. On 45 pairs that would react, changes in the work of adhesion were 1.3 J/m² from those of liquid drops, mostly read at second hand, where 0.45 was allowed and predicting none gives 0.94. Under half of the large changes had the right sign. The drops' works were divided by 0.78, for temperature. A real drop lies on the products of its reaction, while this film lies on the unreacted crystal. The angle was not scored, and the height and any barrier are unchecked.", "properties": {}}, "warnings": ["This face's ending names its highest atoms, or an ionic crystal's highest cation, which needn't make up its whole outer plane.", "There is no spin–orbit coupling, which weakens the bonds of metallic bismuth, and lowers the conduction edge of a compound of lead or bismuth."], "caution": "Some of these results are doubtful; see the notes after them.", "work_of_adhesion_J_per_m2": 0.62, "work_to_part_J_per_m2": 1.6, "work_to_part_before_sides_relax_J_per_m2": 1.86, "work_to_part_by_PET_MAD_J_per_m2": 0.97, "given_back_as_sides_relax_J_per_m2": {"film": 0.04, "ceramic": 0.22}, "contact_angle_degrees": 0, "metal_surface_energy_J_per_m2": 0.31, "ceramic_surface_energy_mean_of_both_faces_J_per_m2": 2.5, "first_layer_above_highest_ceramic_atom_angstrom": 2.04, "first_layer_to_nearest_ceramic_atom": {"Bi–Pd": {"least_angstrom": 5.89, "mean_angstrom": 6.09, "film_atoms": 7, "film_atoms_near_the_least": 5, "near_means_within_angstrom": 0.35}, "Bi–O": {"least_angstrom": 2.25, "mean_angstrom": 2.36, "film_atoms": 7, "film_atoms_near_the_least": 7, "near_means_within_angstrom": 0.35}, "Bi–Co": {"least_angstrom": 2.98, "mean_angstrom": 3.25, "film_atoms": 7, "film_atoms_near_the_least": 4, "near_means_within_angstrom": 0.35}}, "in_the_top_angstrom_of_a_cell_of_the_bare_face": "1 O and 1 Co", "area_angstrom2": 123.4, "film_principal_strains": [0.0507, -0.0519], "angle_as_laid_between_film_shortest_in_plane_bond_and_face_shortest_repeat_degrees": 8.9, "k_mesh": [4, 2, 1], "crystals": ["PdCoO₂ is indexed in R-3m, with a = 2.814 Å, c = 17.721 Å, as DFT relaxed it. It started from the Materials Project's entry mp-18919, which PET-MAD relaxed first.", "Bi is indexed in R-3m, with a = 4.521 Å, c = 12.034 Å, as DFT relaxed it. It started from the Crystallography Open Database's entry 9009658, which PET-MAD relaxed first."], "structure_relaxed_by_PET_MAD": {"cell_angstrom": [[-1.407, 7.31, 0.0], [-16.882, 0.0, 0.0], [0.0, 0.0, 32.725]], "elements": ["Pd", "Pd", "Pd", "Pd", "Pd", "Pd", "Pd", "Pd", "Pd", "Pd", "Pd", "Pd", "Pd", "Pd", "Pd", "Pd", "Pd", "Pd", "O", "O", "O", "O", "O", "O", "O", "O", "O", "O", "O", "O", "O", "O", "O", "O", "O", "O", "Co", "Co", "Co", "Co", "Co", "Co", "Co", "Co", "Co", "Co", "Co", "Co", "Co", "Co", "Co", "Co", "Co", "Co", "O", "O", "O", "O", "O", "O", "O", "O", "O", "O", "O", "O", "O", "O", "O", "O", "O", "O", "Pd", "Pd", "Pd", "Pd", "Pd", "Pd", "Pd", "Pd", "Pd", "Pd", "Pd", "Pd", "Pd", "Pd", "Pd", "Pd", "Pd", "Pd", "O", "O", "O", "O", "O", "O", "O", "O", "O", "O", "O", "O", "O", "O", "O", "O", "O", "O", "Co", "Co", "Co", "Co", "Co", "Co", "Co", "Co", "Co", "Co", "Co", "Co", "Co", "Co", "Co", "Co", "Co", "Co", "O", "O", "O", "O", "O", "O", "O", "O", "O", "O", "O", "O", "O", "O", "O", "O", "O", "O", "Bi", "Bi", "Bi", "Bi", "Bi", "Bi", "Bi", "Bi", "Bi", "Bi", "Bi", "Bi", "Bi", "Bi", "Bi", "Bi", "Bi", "Bi", "Bi", "Bi", "Bi", "Bi", "Bi", "Bi", "Bi", "Bi", "Bi", "Bi", "Bi", "Bi", "Bi", "Bi", "Bi", "Bi", "Bi", "Bi", "Bi", "Bi", "Bi", "Bi", "Bi", "Bi"], "positions_angstrom": [[-12.659, 0.816, 5.5], [-14.066, 3.253, 5.5], [-15.473, 5.69, 5.5], [-9.845, 0.816, 5.5], [-11.252, 3.253, 5.5], [-12.659, 5.69, 5.5], [-7.032, 0.816, 5.5], [-8.438, 3.253, 5.5], [-9.845, 5.69, 5.5], [-4.218, 0.816, 5.5], [-5.625, 3.253, 5.5], [-7.032, 5.69, 5.5], [-1.404, 0.816, 5.5], [-2.811, 3.253, 5.5], [-4.218, 5.69, 5.5], [-15.473, 0.816, 5.5], [-16.88, 3.253, 5.5], [-1.404, 5.69, 5.5], [-12.661, 0.813, 7.548], [-14.068, 3.249, 7.548], [-15.475, 5.686, 7.548], [-9.847, 0.813, 7.548], [-11.254, 3.249, 7.548], [-12.661, 5.686, 7.548], [-7.034, 0.813, 7.548], [-8.44, 3.249, 7.548], [-9.847, 5.686, 7.548], [-4.22, 0.813, 7.548], [-5.627, 3.249, 7.548], [-7.034, 5.686, 7.548], [-1.406, 0.813, 7.548], [-2.813, 3.249, 7.548], [-4.22, 5.686, 7.548], [-15.475, 0.813, 7.548], [-16.882, 3.249, 7.548], [-1.406, 5.686, 7.548], [-14.068, 0.0, 8.507], [-15.475, 2.437, 8.507], [-16.882, 4.874, 8.507], [-11.254, 0.0, 8.507], [-12.661, 2.437, 8.507], [-14.068, 4.874, 8.507], [-8.441, 0.0, 8.507], [-9.848, 2.437, 8.507], [-11.254, 4.874, 8.507], [-5.627, 0.0, 8.507], [-7.034, 2.437, 8.507], [-8.441, 4.874, 8.507], [-2.813, 0.0, 8.507], [-4.22, 2.437, 8.507], [-5.627, 4.874, 8.507], [-16.882, 0.0, 8.507], [-1.406, 2.437, 8.507], [-2.813, 4.874, 8.507], [-14.068, 1.624, 9.472], [-15.475, 4.061, 9.472], [-16.882, 6.498, 9.472], [-11.255, 1.624, 9.472], [-12.662, 4.061, 9.472], [-14.068, 6.498, 9.472], [-8.441, 1.624, 9.472], [-9.848, 4.061, 9.472], [-11.255, 6.498, 9.472], [-5.627, 1.624, 9.472], [-7.034, 4.061, 9.472], [-8.441, 6.498, 9.472], [-2.814, 1.624, 9.472], [-4.221, 4.061, 9.472], [-5.627, 6.498, 9.472], [-16.882, 1.624, 9.472], [-1.407, 4.061, 9.472], [-2.814, 6.498, 9.472], [-14.062, 1.614, 11.464], [-15.486, 4.058, 11.465], [-16.879, 6.504, 11.462], [-11.255, 1.62, 11.476], [-12.659, 4.067, 11.463], [-14.063, 6.49, 11.474], [-8.454, 1.623, 11.462], [-9.848, 4.062, 11.465], [-11.254, 6.504, 11.477], [-5.622, 1.635, 11.462], [-7.032, 4.061, 11.474], [-8.435, 6.487, 11.462], [-2.814, 1.616, 11.469], [-4.221, 4.061, 11.471], [-5.636, 6.496, 11.477], [-16.88, 1.627, 11.473], [-1.402, 4.053, 11.464], [-2.821, 6.496, 11.463], [-14.061, 1.608, 13.447], [-15.494, 4.057, 13.448], [-16.876, 6.505, 13.441], [-11.255, 1.615, 13.472], [-12.654, 4.072, 13.445], [-14.055, 6.486, 13.468], [-8.464, 1.625, 13.445], [-9.849, 4.064, 13.448], [-11.253, 6.513, 13.476], [-5.613, 1.641, 13.442], [-7.025, 4.061, 13.47], [-8.431, 6.479, 13.443], [-2.811, 1.613, 13.456], [-4.224, 4.067, 13.461], [-5.642, 6.495, 13.473], [-16.875, 1.628, 13.466], [-1.4, 4.044, 13.447], [-2.826, 6.497, 13.445], [-12.678, 0.812, 14.435], [-14.061, 3.252, 14.373], [-15.47, 5.687, 14.418], [-9.841, 0.822, 14.451], [-11.263, 3.247, 14.413], [-12.659, 5.671, 14.44], [-7.035, 0.812, 14.347], [-8.444, 3.248, 14.411], [-9.841, 5.687, 14.416], [-4.214, 0.821, 14.435], [-5.613, 3.235, 14.434], [-7.047, 5.684, 14.442], [-1.412, 0.799, 14.418], [-2.824, 3.254, 14.413], [-4.211, 5.696, 14.428], [-15.46, 0.797, 14.419], [-16.885, 3.25, 14.434], [-1.419, 5.675, 14.377], [-14.077, -0.016, 15.371], [-15.448, 2.443, 15.384], [-16.895, 4.906, 15.375], [-11.263, -0.009, 15.407], [-12.685, 2.444, 15.367], [-14.078, 4.848, 15.367], [-8.399, 0.018, 15.386], [-9.854, 2.481, 15.396], [-11.219, 4.859, 15.388], [-5.656, 0.025, 15.378], [-7.032, 2.405, 15.364], [-8.467, 4.849, 15.387], [-2.812, 0.016, 15.381], [-4.202, 2.437, 15.375], [-5.617, 4.873, 15.405], [-16.859, -0.03, 15.371], [-1.428, 2.417, 15.381], [-2.805, 4.877, 15.356], [-15.952, 10.415, 17.418], [-12.878, 7.238, 17.7], [-11.299, 11.357, 17.356], [-20.556, 9.29, 17.533], [-18.873, 13.459, 17.378], [-25.225, 8.175, 17.301], [-23.584, 12.441, 17.658], [-18.484, 10.926, 19.121], [-15.545, 7.892, 19.065], [-13.75, 11.955, 19.16], [-23.208, 9.811, 19.08], [-19.939, 6.778, 19.124], [-10.775, 8.904, 19.136], [-26.192, 13.027, 19.117], [-16.46, 12.318, 21.601], [-13.445, 9.186, 21.601], [-10.43, 6.053, 21.601], [-21.082, 11.274, 21.601], [-18.067, 8.141, 21.601], [-25.704, 10.23, 21.601], [-22.69, 7.097, 21.601], [-15.99, 9.882, 23.214], [-12.976, 6.749, 23.214], [-11.368, 10.926, 23.214], [-20.613, 8.837, 23.214], [-19.005, 13.015, 23.214], [-25.236, 7.793, 23.214], [-23.628, 11.97, 23.214], [-18.536, 10.578, 25.612], [-15.522, 7.445, 25.612], [-13.914, 11.622, 25.612], [-23.159, 9.534, 25.612], [-20.144, 6.401, 25.612], [-10.899, 8.489, 25.612], [-26.173, 12.667, 25.612], [-16.46, 12.318, 27.225], [-13.445, 9.186, 27.225], [-10.43, 6.053, 27.225], [-21.082, 11.274, 27.225], [-18.067, 8.141, 27.225], [-25.704, 10.23, 27.225], [-22.69, 7.097, 27.225]]}, "structure_relaxed_by_DFT": {"cell_angstrom": [[-1.407, 7.31, 0.0], [-16.882, 0.0, 0.0], [0.0, 0.0, 32.725]], "elements": ["Pd", "Pd", "Pd", "Pd", "Pd", "Pd", "Pd", "Pd", "Pd", "Pd", "Pd", "Pd", "Pd", "Pd", "Pd", "Pd", "Pd", "Pd", "O", "O", "O", "O", "O", "O", "O", "O", "O", "O", "O", "O", "O", "O", "O", "O", "O", "O", "Co", "Co", "Co", "Co", "Co", "Co", "Co", "Co", "Co", "Co", "Co", "Co", "Co", "Co", "Co", "Co", "Co", "Co", "O", "O", "O", "O", "O", "O", "O", "O", "O", "O", "O", "O", "O", "O", "O", "O", "O", "O", "Pd", "Pd", "Pd", "Pd", "Pd", "Pd", "Pd", "Pd", "Pd", "Pd", "Pd", "Pd", "Pd", "Pd", "Pd", "Pd", "Pd", "Pd", "O", "O", "O", "O", "O", "O", "O", "O", "O", "O", "O", "O", "O", "O", "O", "O", "O", "O", "Co", "Co", "Co", "Co", "Co", "Co", "Co", "Co", "Co", "Co", "Co", "Co", "Co", "Co", "Co", "Co", "Co", "Co", "O", "O", "O", "O", "O", "O", "O", "O", "O", "O", "O", "O", "O", "O", "O", "O", "O", "O", "Bi", "Bi", "Bi", "Bi", "Bi", "Bi", "Bi", "Bi", "Bi", "Bi", "Bi", "Bi", "Bi", "Bi", "Bi", "Bi", "Bi", "Bi", "Bi", "Bi", "Bi", "Bi", "Bi", "Bi", "Bi", "Bi", "Bi", "Bi", "Bi", "Bi", "Bi", "Bi", "Bi", "Bi", "Bi", "Bi", "Bi", "Bi", "Bi", "Bi", "Bi", "Bi"], "positions_angstrom": [[-12.659, 0.816, 5.5], [-14.066, 3.253, 5.5], [-15.473, 5.69, 5.5], [-9.845, 0.816, 5.5], [-11.252, 3.253, 5.5], [-12.659, 5.69, 5.5], [-7.032, 0.816, 5.5], [-8.438, 3.253, 5.5], [-9.845, 5.69, 5.5], [-4.218, 0.816, 5.5], [-5.625, 3.253, 5.5], [-7.032, 5.69, 5.5], [-1.404, 0.816, 5.5], [-2.811, 3.253, 5.5], [-4.218, 5.69, 5.5], [-15.473, 0.816, 5.5], [-16.88, 3.253, 5.5], [-1.404, 5.69, 5.5], [-12.661, 0.813, 7.548], [-14.068, 3.249, 7.548], [-15.475, 5.686, 7.548], [-9.847, 0.813, 7.548], [-11.254, 3.249, 7.548], [-12.661, 5.686, 7.548], [-7.034, 0.813, 7.548], [-8.44, 3.249, 7.548], [-9.847, 5.686, 7.548], [-4.22, 0.813, 7.548], [-5.627, 3.249, 7.548], [-7.034, 5.686, 7.548], [-1.406, 0.813, 7.548], [-2.813, 3.249, 7.548], [-4.22, 5.686, 7.548], [-15.475, 0.813, 7.548], [-16.882, 3.249, 7.548], [-1.406, 5.686, 7.548], [-14.068, 0.0, 8.507], [-15.475, 2.437, 8.507], [-16.882, 4.874, 8.507], [-11.254, 0.0, 8.507], [-12.661, 2.437, 8.507], [-14.068, 4.874, 8.507], [-8.441, 0.0, 8.507], [-9.848, 2.437, 8.507], [-11.254, 4.874, 8.507], [-5.627, 0.0, 8.507], [-7.034, 2.437, 8.507], [-8.441, 4.874, 8.507], [-2.813, 0.0, 8.507], [-4.22, 2.437, 8.507], [-5.627, 4.874, 8.507], [-16.882, 0.0, 8.507], [-1.406, 2.437, 8.507], [-2.813, 4.874, 8.507], [-14.068, 1.624, 9.472], [-15.475, 4.061, 9.472], [-16.882, 6.498, 9.472], [-11.255, 1.624, 9.472], [-12.662, 4.061, 9.472], [-14.068, 6.498, 9.472], [-8.441, 1.624, 9.472], [-9.848, 4.061, 9.472], [-11.255, 6.498, 9.472], [-5.627, 1.624, 9.472], [-7.034, 4.061, 9.472], [-8.441, 6.498, 9.472], [-2.814, 1.624, 9.472], [-4.221, 4.061, 9.472], [-5.627, 6.498, 9.472], [-16.882, 1.624, 9.472], [-1.407, 4.061, 9.472], [-2.814, 6.498, 9.472], [-14.059, 1.614, 11.466], [-15.484, 4.058, 11.468], [-16.875, 6.505, 11.466], [-11.253, 1.62, 11.481], [-12.656, 4.067, 11.466], [-14.059, 6.49, 11.478], [-8.45, 1.622, 11.466], [-9.845, 4.061, 11.469], [-11.251, 6.504, 11.481], [-5.618, 1.636, 11.467], [-7.027, 4.06, 11.48], [-8.431, 6.487, 11.466], [-2.809, 1.615, 11.47], [-4.218, 4.063, 11.474], [-5.632, 6.497, 11.482], [-16.876, 1.627, 11.478], [-1.399, 4.053, 11.467], [-2.818, 6.497, 11.466], [-14.054, 1.606, 13.448], [-15.489, 4.058, 13.45], [-16.869, 6.504, 13.444], [-11.252, 1.614, 13.478], [-12.648, 4.071, 13.449], [-14.049, 6.485, 13.471], [-8.457, 1.621, 13.448], [-9.845, 4.059, 13.452], [-11.25, 6.51, 13.48], [-5.606, 1.64, 13.448], [-7.015, 4.059, 13.478], [-8.424, 6.478, 13.448], [-2.804, 1.611, 13.453], [-4.218, 4.069, 13.465], [-5.635, 6.497, 13.478], [-16.868, 1.626, 13.472], [-1.393, 4.044, 13.45], [-2.819, 6.496, 13.449], [-12.675, 0.81, 14.439], [-14.055, 3.25, 14.368], [-15.465, 5.688, 14.422], [-9.831, 0.82, 14.455], [-11.256, 3.246, 14.42], [-12.654, 5.666, 14.445], [-7.027, 0.81, 14.358], [-8.439, 3.245, 14.413], [-9.836, 5.683, 14.417], [-4.205, 0.82, 14.436], [-5.604, 3.232, 14.445], [-7.04, 5.687, 14.45], [-1.407, 0.798, 14.418], [-2.816, 3.255, 14.408], [-4.2, 5.696, 14.434], [-15.45, 0.791, 14.426], [-16.876, 3.251, 14.44], [-1.41, 5.674, 14.379], [-14.072, -0.022, 15.399], [-15.44, 2.441, 15.389], [-16.886, 4.909, 15.386], [-11.258, -0.012, 15.417], [-12.687, 2.444, 15.393], [-14.077, 4.843, 15.392], [-8.396, 0.01, 15.394], [-9.847, 2.48, 15.407], [-11.21, 4.855, 15.403], [-5.647, 0.026, 15.394], [-7.028, 2.403, 15.382], [-8.467, 4.844, 15.402], [-2.808, 0.026, 15.41], [-4.178, 2.429, 15.406], [-5.609, 4.874, 15.414], [-16.849, -0.034, 15.385], [-1.425, 2.413, 15.387], [-2.796, 4.873, 15.382], [-15.899, 10.438, 17.367], [-12.926, 7.248, 17.655], [-11.263, 11.371, 17.359], [-20.68, 9.298, 17.448], [-18.906, 13.44, 17.376], [-25.236, 8.18, 17.332], [-23.573, 12.438, 17.631], [-18.506, 10.865, 19.051], [-15.594, 7.912, 19.057], [-13.732, 11.977, 19.121], [-23.265, 9.829, 19.129], [-19.969, 6.826, 19.087], [-10.804, 8.899, 19.123], [-26.169, 13.03, 19.132], [-16.453, 12.332, 21.521], [-13.438, 9.198, 21.521], [-10.423, 6.066, 21.521], [-21.075, 11.287, 21.521], [-18.06, 8.154, 21.521], [-25.698, 10.243, 21.521], [-22.683, 7.11, 21.521], [-15.984, 9.895, 23.134], [-12.969, 6.762, 23.134], [-11.361, 10.939, 23.134], [-20.606, 8.85, 23.134], [-18.998, 13.028, 23.134], [-25.229, 7.806, 23.134], [-23.621, 11.983, 23.134], [-18.529, 10.591, 25.532], [-15.515, 7.458, 25.532], [-13.907, 11.635, 25.532], [-23.152, 9.547, 25.532], [-20.137, 6.414, 25.532], [-10.892, 8.502, 25.532], [-26.166, 12.68, 25.532], [-16.453, 12.332, 27.145], [-13.438, 9.198, 27.145], [-10.423, 6.066, 27.145], [-21.075, 11.287, 27.145], [-18.06, 8.154, 27.145], [-25.698, 10.243, 27.145], [-22.683, 7.11, 27.145]]}, "work_of_adhesion_is_capped": "The calculated work to part is larger than the metal's own work of cohesion, so the work of adhesion is the latter. The work to part is the interface's, and a margin of under about 0.1 J/m² doesn't settle which would break first.", "notes_on_the_results": {"known_limit": "There is no Hubbard U, and no spin unless the metal is a magnet, so the oxide's metal ions at the cut face may be poorly described. ", "warnings": ["By PET-MAD's energies of known phases, these two would react, by 0.05 eV an atom. This is their contact before any new phase has grown."]}, "run_times": ["search of a film's placings with PET-MAD (186 atoms): 108 s on 16 vCPUs (AMD EPYC).", "r²SCAN+rVV10 relaxation of a slab, 5 runs (42 to 186 atoms): 99 to 1,229 s each on 16 vCPUs (Intel Xeon)."]}